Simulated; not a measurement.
{"formula": "SrTaO3", "space_group": "P4/mbm", "property": "Raman spectrum", "method": {"name": "harmonic modes at Γ, from force constants by perturbation theory in r²SCAN", "program": "The DFT code, with our own scripts for the modes and their symmetries", "known_error": "In our tests on 8 metals, half of 23 measured Raman lines were met within 2.1%, but three were 13 to 15% off."}, "notes": ["Only a few kinds of bond are examined in naming a mode's motion, so it may also stretch others.", "The lines' areas aren't calculated.", "The k-points can move a metal's low modes far: in our tests a denser mesh raised one by half in one metal, and made a large imaginary one real in another.", "The values leave out spin–orbit coupling."], "caution": "Some of these results are doubtful; see the notes after them.", "values": {"lines_allowed_by_symmetry": 4, "strongest_line_cm-1": null, "strongest_line_percent_of_area": null, "strongest_line_efficiency_1e-9_per_cm_per_sr": null, "total_efficiency_1e-9_per_cm_per_sr": null, "lines": [{"frequency_cm-1": 118, "symmetry": "A1g", "kinetic_energy_and_motion": "O 100%"}, {"frequency_cm-1": 308, "symmetry": "Eg", "kinetic_energy_and_motion": "O 100%"}, {"frequency_cm-1": 422, "symmetry": "B2g", "kinetic_energy_and_motion": "O 100%"}, {"frequency_cm-1": 646, "symmetry": "B1g", "kinetic_energy_and_motion": "O 100%; stretches Ta–O"}], "optical_modes_by_where_symmetry_allows_them": {"Raman": "A1g + B1g + B2g + Eg", "infrared": "3A2u + 7Eu", "neither Raman nor infrared": "2A1u + A2g + 2B1u"}}, "structure": {"cell": {"a": 5.68, "c": 4.047}, "sites": [["Sr", "2c", 0, 0.5, 0.5], ["Ta", "2a", 0, 0, 0], ["O", "2b", 0, 0, 0.5], ["O", "4g", 0.2252, 0.7252, 0]], "relaxed_in": "r²SCAN", "starting_structure": "a calculated one from the Alexandria database"}, "ground_state": {"method": "r²SCAN", "program": "dft", "energy_above_hull_meV_per_atom": 72, "magnetic_order": "none"}, "notes_on_the_results": {"notes": ["In r²SCAN the crystal has no gap, so any laser would be in resonance.", "Its harmonic spectrum, by frozen waves, has a mode of 25i cm⁻¹ at Z, so the crystal may distort at 0 K, and all of this is for the undistorted structure."]}, "run_times": {"this_property": ["r²SCAN DFPT Γ-point phonons with their ground state (10 atoms, 648 k-points): 6.9 min on 16 vCPUs (Intel Xeon)."]}}